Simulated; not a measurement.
{"formula": "SrCoNiSi2", "space_group": "I-4m2", "property": "magnetic moments under pressure", "method": {"name": "r²SCAN, from cells of slightly less and more volume with the shape and atoms relaxed, at 0 K", "program": "dft", "known_error": "In our tests of r²SCAN on three strongly magnetic metals, the net moment's fall with pressure was within 12% of the measured one in two of them, but three times too small in YFe₂, and in 29 crystals whose d ln m/d ln V was 1 or more, another meta-GGA found no magnetic order in half, and typically differed by a factor of two in the rest."}, "notes": ["The remaining notes are on the crystal's structure and ground state.", "r²SCAN puts the magnetic metals Cr, Fe and Co too low in energy beside many of their compounds, so one that has been made can seem unstable, most of all where that element is among its competing phases.", "r²SCAN can give a metal moments that are too large, or that the real one lacks, and can choose the wrong order."], "values": {"log_moment_slope_with_log_volume": 0.81, "hydrostatic_bulk_modulus_GPa": 64.5}, "structure": {"cell": {"a": 4.015, "c": 10.377}, "sites": [["Sr", "2a", 0, 0, 0], ["Co", "2c", 0, 0.5, 0.25], ["Ni", "2d", 0, 0.5, 0.75], ["Si", "4e", 0, 0, 0.3545]], "relaxed_in": "r²SCAN", "starting_structure": "a calculated one from the Alexandria database"}, "ground_state": {"method": "r²SCAN", "program": "dft", "energy_above_hull_meV_per_atom": 15, "magnetic_order": "antiferromagnetic"}, "notes_on_the_results": {"notes": ["With 2% less and more volume (steps of 0.02 in ln V), and the shape and atoms relaxed, in the same magnetic order, the pressure changes by +1.38 and −1.20 GPa, which is a bulk modulus of 64.5 GPa. Each 1% of volume changes a by 0.13% and c by 0.73%.", "The integral of the spin density's size, which is 0.30 μB per atom, changes by −1.63% when squeezed and by +1.62% when stretched, so d ln m/d ln V is 0.81."]}, "run_times": {"this_property": ["r²SCAN relaxation in a fixed cell, 7 runs (10 atoms, 576 k-points, spin-polarised): from 13 s (2 steps) to 24 s (1 step) on 16 vCPUs, summing to 1.9 min."]}}